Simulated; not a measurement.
{"property": "XPS core-level shifts at a defect", "host": "β-Ga₂O₃", "formula": "Ga2O3", "space_group": "C2/m", "defect": "C on a site of O next to an interstitial H", "symbol": "C_O–H_i(+1)", "charge": 1, "series": ["Core-level shifts of C in β-Ga₂O₃", "Core-level shifts of the host's atoms around a guest on a site of O next to an interstitial H in β-Ga₂O₃"], "method": "Every value is calculated by DFT, and not measured, in the plane-wave PAW program VASP 6.6.1. The cell has 170 sites, on a lattice from r²SCAN in our DFT code, with one mean-value k-point, a cutoff of 410 eV, a finer grid for the density than usual and the PAW files C, Ga_d_GW, H and O. The start is the lowest state of this charge in an earlier search of many sites, shapes and spins, in r²SCAN and HSE06. Its relaxation is in the meta-GGA r²SCAN, as a closed shell. That state's bonds, charges and core levels are used to choose at most three atoms, within 5.5 Å of the defect. On that structure, r²SCAN, the screened hybrid HSE06 and the GGA PBEsol give each one's binding energy as the difference of two total energies (ΔSCF), without and with a whole core hole. Its electron leaves the cell, the valence electrons relax, and the atoms and the other core electrons are held. The hole has no spin, and there is no spin–orbit coupling. Such an energy holds a constant of the PAW file, so only its shift is given, from a reference in the same supercell. Our own code aligns each cell with the perfect one by its far atoms' core levels, and takes out the potential of a charged defect's images, as Kumagai and Oba's point charges (Phys. Rev. B 89, 195205) in the crystal's calculated static permittivity. Bader charges are from critic2, with the smooth valence density summed in the whole density's basins, so they can differ from all-electron ones. The warm-ups start from neutral atoms' density, which in a charged cell draws a harmless warning from VASP's mixer (BRMIX).", "definitions": "A positive shift is to a higher binding energy. It's that between two peaks of one sample, with one Fermi level, in the limit of few defects. A defect that moves the Fermi level also moves all the peaks together, which isn't counted. A charged defect's own potential is counted, with no screening by free carriers or by a nearby defect of the other sign. The initial-state part is from the Kohn–Sham core level in the ground state, and the screening part is the rest, which is negative where the electrons screen the hole better than at the reference. The final state is the one that an SCF with a closed shell reached, and there are no satellites, widths or intensities. Few atoms lie beside a dilute defect, so a shift doesn't show that its peak could be seen. A small v is a vacancy.", "lab_check": "This method missed its lab check, whose mark was a mean miss of 25%. On 36 shifts of a host's atom with one or two known bonds changed, r²SCAN's mean miss was 0.63 eV, or 56% of the measured shifts' mean size (59% in HSE06 and 52% in PBEsol). Of the 34 that were measured at 0.3 eV or more, it gave 33 the right sign and 1 almost no shift, but it gave the smaller shift of Si–H in silicon the wrong sign. All are lines of O, C, Si, Ge or As, so no metal's line was checked, and none was measured at a lone defect in a bulk crystal. They are of the same bond at a surface, at an interface or in a film, where its strain, screening and charge differ. Our shift was too large in 13 of the 14 where our defect was charged (mostly O–H), and too small in 15 of the 22 where it was neutral. On 6 shifts between two forms of a guest, mostly in heavily doped or implanted samples, r²SCAN's mean miss was 2.55 eV (89%), with every sign right. Most of that miss is from two shifts in SiO₂ between forms of opposite charge, which it made about 2.5 times too large.", "known_error": "In our tests in r²SCAN, a cell about twice as large moved 35 shifts at 16 charged defects by a mean 0.02 eV (1.5% of their mean size) and at most 0.08, and 12 shifts at 6 neutral ones by a mean 0.04 eV (6%) and at most 0.15, at a deep defect in silicon. A cutoff of 600 eV with harder PAW files for the light elements moved 20 shifts by a mean 0.01 eV (0.7%). Like atoms' core levels in the perfect cells differ by up to 0.04 eV, and mostly by under 0.01, so a shift of under 0.1 eV means little. Searching 61 defects again, with three times the random moves, found a lower state at 7 of their 183 stable charges (4%).", "notes": ["H has no core level."], "lines": [{"line": "C 1s", "atom": "C2", "which": "the defect's own C", "neighbours_in_r²SCAN": "1 O at 1.61 Å and 3 Ga at 1.93 to 1.98 Å", "Bader_charge_in_r²SCAN_e": -0.77, "against": "the line of C_i(+4) in the same crystal", "note": "With the hole in the reference the lowest empty level lies only 0.03 eV in r²SCAN above the highest filled one, at this k-point, and the far atoms feel only part of the charge that they do of a hole in the perfect crystal (50% in r²SCAN). So some charge may have fallen towards that hole, or another final state may lie close by, and this shift is less sure.", "shift_eV": {"r²SCAN": -7.88, "HSE06": -8.32}, "no_value": {"PBEsol": "Its reference gave no value. With the core hole, the far atoms feel about half of the usual charge or less, by a rough test of ours. So unless a filled defect level is only polarised, the valence band may have given the defect much of an electron, leaving a hole spread over the cell, whose energy this cell can't give."}, "agreement_between_methods": "The two methods agree on the sign. They span 0.44 eV, or 5% of their mean size.", "parts_in_r²SCAN_eV": {"initial_state": -6.98, "screening": -0.9}, "alignment_and_images_included_in_r²SCAN_eV": -0.89, "reference_sites_in_r²SCAN": [{"neighbours": "3 O at 1.29 to 1.30 Å", "Bader_charge_e": 2.3}]}, {"line": "Ga 2p", "atom": "Ga8", "which": "the Ga whose bonds the defect changes most, or one of several such, which is on or near a site of its own, 2.0 Å from the nearest part of the defect", "neighbours_in_r²SCAN": "5 O at 1.95 to 2.23 Å and 1 C at 1.98 Å", "Bader_charge_in_r²SCAN_e": 1.82, "against": "the line of Ga on the same kind of site in the perfect crystal", "shift_eV": {"r²SCAN": -0.17, "HSE06": -0.2, "PBEsol": -0.15}, "shift_from_the_mean_line_of_all_its_sites_eV": {"r²SCAN": -0.22, "HSE06": -0.24, "PBEsol": -0.22}, "agreement_between_methods": "The three methods agree on the sign. They span 0.05 eV, or 29% of their mean size.", "parts_in_r²SCAN_eV": {"initial_state": 0.06, "screening": -0.23}, "alignment_and_images_included_in_r²SCAN_eV": 0.31, "reference_sites_in_r²SCAN": [{"share": 0.5, "neighbours": "4 O at 1.84 to 1.87 Å", "Bader_charge_e": 1.91, "shift_from_the_mean_eV": 0.04}, {"is_this_atom's": true, "share": 0.5, "neighbours": "6 O at 1.94 to 2.08 Å", "Bader_charge_e": 2.0, "shift_from_the_mean_eV": -0.04}]}, {"line": "O 1s", "atom": "O3", "which": "an O that is bonded to H, and is on or near a site of its own, 1.0 Å from the nearest part of the defect", "neighbours_in_r²SCAN": "1 H at 1.05 Å, 3 Ga at 1.91 to 2.13 Å and 1 O at 2.48 Å", "Bader_charge_in_r²SCAN_e": -1.33, "against": "the line of O on the same kind of site in the perfect crystal", "shift_eV": {"r²SCAN": 1.81, "HSE06": 1.83, "PBEsol": 1.69}, "shift_from_the_mean_line_of_all_its_sites_eV": {"r²SCAN": 1.94, "HSE06": 1.96, "PBEsol": 1.8}, "agreement_between_methods": "The three methods agree on the sign. They span 0.14 eV, or 8% of their mean size.", "parts_in_r²SCAN_eV": {"initial_state": 1.68, "screening": 0.13}, "alignment_and_images_included_in_r²SCAN_eV": 0.32, "reference_sites_in_r²SCAN": [{"share": 0.33, "neighbours": "4 Ga at 1.87 to 2.08 Å", "Bader_charge_e": -1.31, "shift_from_the_mean_eV": 0.1}, {"is_this_atom's": true, "share": 0.33, "neighbours": "3 Ga at 1.84 to 1.94 Å", "Bader_charge_e": -1.3, "shift_from_the_mean_eV": 0.12}, {"share": 0.33, "neighbours": "3 Ga at 1.84 to 1.94 Å", "Bader_charge_e": -1.3, "shift_from_the_mean_eV": -0.22}]}], "structure_in_r²SCAN": {"shape": "One H lies between the sites, with 1 O at 1.05 Å. One C lies 0.59 Å from a 3-fold site of O, with 1 O at 1.61 Å and 3 Ga at 1.93 to 1.98 Å. Those two atoms are 3.16 Å apart. The site of O that holds C is of kind 2 of 3, which has 3 Ga at 1.84 to 1.94 Å in the perfect crystal.", "largest_force_eV_per_Å": 0.03, "triplet_above_the_closed_shell_at_this_structure_and_k_point_eV": 3.1, "nearest_and_most_shifted_atoms": {"columns": "atom, x, y and z (Å from the defect's middle), Bader charge (e), and initial-state shift (eV; C 1s, Ga 2p and O 1s) from its own site in the perfect crystal, or for one of the defect's own atoms from its reference", "rows": ["H1 0.117 -1.549 -0.299 +0.65 –", "C2 -0.117 1.549 0.299 -0.77 -6.98", "O3 -0.065 -1.556 0.734 -1.33 +1.68", "O4 0.387 -1.503 -1.702 -1.30 +1.08", "O5 0.241 1.540 -1.271 -1.15 +2.45", "Ga6 0.882 0.129 1.140 +1.68 +0.45", "Ga7 0.791 3.075 1.094 +1.70 +0.01", "Ga8 -2.075 1.558 0.566 +1.82 +0.06", "Ga9 0.945 -3.102 1.218 +1.91 +0.62", "Ga10 -2.187 -1.510 0.558 +1.99 +0.49", "Ga11 -0.593 -3.050 -2.181 +1.90 +0.54", "Ga12 -0.644 0.005 -2.121 +1.89 +0.97", "O13 2.203 -3.016 -0.140 -1.30 +0.36", "O14 -1.899 -3.025 -0.846 -1.31 +0.32", "O15 -1.989 -0.127 -0.891 -1.30 +0.12", "Ga16 2.415 -1.492 -1.542 +2.00 +0.44", "Ga17 -0.609 3.128 -2.092 +1.89 +0.68", "Ga18 2.434 1.551 -1.461 +1.97 +0.62", "O19 -0.964 0.045 -3.894 -1.28 +0.59"]}, "references": {"C_i(+4)": "One C lies between the sites, with 3 O at 1.29 to 1.30 Å. Of the host's other atoms, these have drawn apart: Ga–O from 1.94 to 2.81 Å and Ga–O from 1.94 to 2.80 Å."}, "primitive_cell_Å": ["0.0000 3.0398 0.0000", "-1.3888 0.0000 5.6410", "6.1283 -1.5199 0.0022"], "supercell_matrix": [[-2, -2, -1], [-4, 1, 0], [1, -1, -2]], "nearest_image_Å": 12.6}, "run_times": ["r²SCAN relaxation in VASP, with core levels and a triplet's single point, 2 runs (171 atoms): 2,225 to 2,735 s each on 16 vCPUs (AMD EPYC).", "r²SCAN relaxation of the perfect cell in VASP, with core levels (170 atoms): 1,010 s on 16 vCPUs (AMD EPYC).", "r²SCAN single point in VASP, and its Bader charges in critic2, 3 runs (170 to 171 atoms): 614 to 738 s each on 16 vCPUs (AMD EPYC).", "r²SCAN single points without a core hole and with each, in VASP, from a semilocal warm-up, 4 runs (170 to 171 atoms): 1,488 to 2,211 s each on 16 vCPUs (AMD EPYC, Intel Xeon).", "HSE06 single point without a core hole, in VASP, from a semilocal warm-up, 3 runs (170 to 171 atoms): 1,818 to 2,767 s each on 16 vCPUs (AMD EPYC, Intel Xeon).", "HSE06 single point with a core hole, in VASP, from a semilocal warm-up, 9 runs (170 to 171 atoms): 2,048 to 4,410 s each on 16 vCPUs (AMD EPYC, Intel Xeon).", "PBEsol single points without a core hole and with each, in VASP, from a semilocal warm-up, 4 runs (170 to 171 atoms): 679 to 1,447 s each on 16 vCPUs (AMD EPYC, Intel Xeon).", "PBEsol single point without a core hole, in VASP, from a semilocal warm-up (170 atoms): 371 s on 16 vCPUs (AMD EPYC)."]}